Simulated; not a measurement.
{"formula": "Sr2ZnPN", "space_group": "P2_1/m", "property": "elastic stiffness", "method": {"name": "r²SCAN, from the stresses under strains of about 1% with the atoms relaxed, at 0 K", "program": "dft", "known_error": "In our tests of r²SCAN on semiconductors and insulators without moments, the bulk modulus was typically 6% from the measured one (167 crystals), and the shear modulus 4%, mostly too high (57)."}, "notes": ["The constants are the independent ones, in Voigt's notation, with x along a and y in the plane of a and b.", "The first three moduli are a polycrystal's, as Hill's means of Reuss's and Voigt's bounds, and they give the sound speeds and the Debye temperature. The hydrostatic bulk modulus is a single crystal's, in the limit of zero pressure. The minimum conductivity is Cahill's estimate of what vibrations alone would carry in the same solid fully disordered, at high temperature, and isn't the crystal's.", "An elastically stable crystal can still have unstable vibrations.", "The remaining notes are on the crystal's structure and ground state.", "The gap in r²SCAN is typically 20 to 30% too narrow, by our tests."], "values": {"bulk_modulus_GPa": 59.9, "shear_modulus_GPa": 36.7, "young_modulus_GPa": 91.4, "poisson_ratio": 0.25, "elastically_stable": true, "elastic_constants_GPa": {"C11": 103, "C12": 34.1, "C13": 38.1, "C22": 148, "C23": 26.8, "C33": 98.5, "C44": 35.3, "C55": 32.4, "C66": 36.8, "C15": 3.5, "C25": 1.4, "C35": 8.9, "C46": 3.7}, "density_g_per_cm3": 4.37, "hydrostatic_bulk_modulus_GPa": 58.9, "bulk_modulus_bounds_GPa": [58.9, 60.9], "shear_modulus_bounds_GPa": [35.8, 37.6], "universal_anisotropy_index": 0.29, "bulk_over_shear_modulus": 1.63, "young_moduli_along_x_y_z_GPa": [84.5, 135, 81.2], "linear_compressibilities_along_x_y_z_per_TPa": [5.82, 4.17, 7.02], "longitudinal_sound_speed_km_per_s": 4.99, "transverse_sound_speed_km_per_s": 2.9, "mean_sound_speed_km_per_s": 3.22, "debye_temperature_K": 343, "minimum_lattice_thermal_conductivity_W_per_m_K": 0.77}, "structure": {"cell": {"a": 6.794, "b": 3.947, "c": 8.505, "beta": 108}, "sites": [["Sr", "2e", 0.1826, 0.25, 0.3794], ["Sr", "2e", 0.2042, 0.25, 0.966], ["Zn", "2e", 0.5281, 0.25, 0.7475], ["P", "2e", 0.6753, 0.25, 0.3003], ["N", "2e", 0.824, 0.25, 0.8264]], "relaxed_in": "r²SCAN", "starting_structure": "a calculated one from the Alexandria database"}, "ground_state": {"method": "r²SCAN", "program": "dft", "energy_above_hull_meV_per_atom": 0, "magnetic_order": "none"}, "run_times": {"this_property": ["r²SCAN relaxation in a fixed cell for the elastic constants, 9 runs (10 atoms, 96 k-points): from 9 s (3 steps) to 19 s (4 steps) on 16 vCPUs (AMD EPYC), summing to 2.0 min."]}}